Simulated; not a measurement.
{"formula": "UCo3", "space_group": "R-3m", "property": "magnetic ground state among collinear orders", "method": {"name": "r²SCAN", "program": "dft", "known_error": "On compounds of Ce, Yb and the actinides in our tests, it told rightly whether a magnet has a net moment or is an antiferromagnet in 29 of 41, and gave moments to 30 of 43 that have no magnetic order."}, "notes": ["The moments are spins alone, and a site's is that within a sphere whose radius is about 0.4 of its atom's shortest bond.", "A label such as U1 counts that element's sites, in the structure's order.", "The values with spin–orbit coupling rest on a further run, with no atom moved and the spins started along c. All the others leave it out. A small change in an actinide's spin doesn't show that the coupling matters little.", "Moments that are too large can reverse the polarisation's sign, as they do in iron.", "A real form can lie above another if it is made at high pressure or temperature. DFT can also misrank two forms, as r²SCAN puts rutile above anatase, and hcp Co above bcc.", "r²SCAN puts the magnetic metals Cr, Fe and Co too low in energy beside many of their compounds, so one that has been made can seem unstable, most of all where that element is among its competing phases.", "A partly filled 5f shell has several states in r²SCAN, and a calculation can end in one that is up to 0.1 eV per atom above the lowest, with another gap and another ranking of the magnetic orders. In our tests, r²SCAN's volumes for metals with moments on uranium ran from 4% too small to 7% too large.", "The moments on uranium are the spins alone, without the orbital moment, which opposes the spin and is usually as large or larger. The real moments on uranium, and their order, may be quite different, and in many such metals they vanish.", "In our tests r²SCAN made most magnetic metals' net moments too large, a few by over half. A weak moment can be several times too large, and even a large one may not be real.", "DFT can miss strong correlation in the 5f bands of uranium, so the real states at the Fermi level may be quite different."], "caution": "Some of these results are doubtful; see the notes after them.", "values": {"magnetic_order": "ferrimagnetic", "kind_of_order_is_decided_in_this_method": true, "net_moment_μB_per_formula_unit": 1.38, "magnetisation_T": 0.29, "site_moments_μB": {"U1": -2.13, "U2": -2.02, "Co1": 1.24, "Co2": 1.5, "Co3": 1.49}, "spin_polarisation_at_fermi_level_percent": -49, "with_spin_orbit": {"sizes_of_spin_moments_μB": {"U": {"from": 1.83, "to": 1.94}, "Co": {"from": 1.2, "to": 1.48}}, "net_spin_moment_μB_per_formula_unit": 1.54}, "without_it_on_the_same_k_points": {"sizes_of_spin_moments_μB": {"U": {"from": 2.03, "to": 2.13}, "Co": {"from": 1.24, "to": 1.49}}, "net_spin_moment_μB_per_formula_unit": 1.35}, "list_of_orders": [{"order": "the ground state's order (spins opposed in none of the Co2–Co3 pairs at 2.47 Å, none of the Co1–Co3 pairs at 2.54 Å, all of the Co2–U1 pairs at 2.76 Å and all of the Co3–U2 pairs at 2.79 Å)", "energy_meV_per_magnetic_atom": 0}, {"order": "spins opposed in none of the Co2–Co3 pairs at 2.47 Å, half of the Co1–Co3 pairs at 2.54 Å, all of the Co2–U1 pairs at 2.76 Å and all of the Co3–U2 pairs at 2.79 Å", "energy_meV_per_magnetic_atom": 8.2}, {"order": "spins opposed in half of the Co2–Co3 pairs at 2.47 Å, half of the Co1–Co3 pairs at 2.54 Å, all of the Co2–U1 pairs at 2.76 Å and all of the Co3–U2 pairs at 2.79 Å", "energy_meV_per_magnetic_atom": 33}]}, "structure": {"cell": {"a": 4.775, "c": 25.173}, "sites": [["U", "3a", 0, 0, 0], ["U", "6c", 0, 0, 0.1388], ["Co", "3b", 0, 0, 0.5], ["Co", "6c", 0, 0, 0.3337], ["Co", "18h", 0.1663, 0.8337, 0.415]], "relaxed_in": "r²SCAN", "starting_structure": "a calculated one from the Materials Project"}, "ground_state": {"method": "r²SCAN", "program": "dft", "energy_above_hull_meV_per_atom": 10}, "notes_on_the_results": {"notes": ["By their coarse meshes of k-points, the list's energies can be several meV off.", "The polarisation is averaged over about 0.1 eV, and is negative since it favours the minority spin.", "The crystal lies 10 meV per atom above another structure of this formula, one built by analogy with a form of PaCo₃, in space group Pm-3m.", "Spins are parallel out to 2.54 Å, and opposed in all of the Co2–U1 pairs at 2.76 Å and in all of the Co3–U2 pairs at 2.79 Å.", "This is the lowest state found from 71 collinear starts. The list's distances and energies, per U or Co atom, are from rougher runs with fewer k-points, on the structure relaxed from parallel spins. Some spins of a parallel start turned over by themselves, so there is no relaxed parallel state to compare with. The list leaves out further states, from +44 up."]}}